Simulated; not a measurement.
{"formula": "TiVPt2", "space_group": "P4/mmm", "property": "a calculation that gave no result", "of": {"calculation": "the spins' linear response", "settings": {"transition": "Curie", "functional": "r2SCAN"}}, "method": {"name": "the spins' linear response, for the crystal as relaxed in r²SCAN", "program": "dft"}, "notes": ["The remaining notes are on the crystal's structure and ground state.", "r²SCAN can give a metal moments that are too large, or that the real one lacks, and can choose the wrong order."], "caution": "The crystal's structure or ground state is in some doubt; see the notes after the results.", "structure": {"cell": {"a": 2.764, "c": 7.759}, "sites": [["Ti", "1a", 0, 0, 0], ["V", "1b", 0, 0, 0.5], ["Pt", "2h", 0.5, 0.5, 0.2545]], "relaxed_in": "r²SCAN", "starting_structure": "a calculated one from the Alexandria database"}, "ground_state": {"method": "r²SCAN", "program": "dft", "energy_above_hull_meV_per_atom": 49, "magnetic_order": "ferrimagnetic"}, "notes_on_the_results": {"notes": ["The calculation in r²SCAN gave no ordering temperature. The response couldn't be completed, as happens where a moment dies on the finer mesh or the state is unstable, so there are no values.", "The remaining notes are on the crystal's structure and ground state.", "In its magnetic order, a distortion strains the crystal by up to 0.3%, which is averaged out in the structure that is given."]}, "run_times": {"this_calculation": ["r²SCAN single point (8 atoms, 120 k-points, spin-polarised, light settings): 17 s on 4 vCPUs (Intel Xeon).", "r²SCAN single point with exchange couplings, stopped by an error (8 atoms, 1,050 k-points, spin-polarised): 52 min on 16 vCPUs (Intel Xeon).", "Together these used 14 vCPU-hours."]}}